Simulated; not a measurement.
{"formula": "Ge", "space_group": "Fd-3m", "property": "point defect", "of": {"defect": "Fe on Ge's site"}, "method": {"name": "HSE06 supercell at one k-point, with the atoms relaxed from where r²SCAN left them after a search in PBEsol, and corrected for its size, with r²SCAN's changes of energy in a larger supercell of 128 atoms", "program": "VASP 6.6.1, with our DFT code for the band gap and the permittivities, our DFT code for the step to the valence-band top, and pydefect 0.10.1 for the correction", "known_error": "Twelve levels of V to Ni in five semiconductors, none an oxide or halide, lay 0.2 eV too near the valence band on average and up to 0.75; those tests had no larger supercell and no relaxation in the hybrid. This method failed a later check on impurities in Ge, which was that check's only host with a gap under 1 eV. It missed 9 of 19 measured levels, and we allowed at most a fifth. With each missed one put at a band edge, it was off by 31% of the gap on average, and a guess of mid-gap by 24%. That leaves out 11 more, which it hadn't settled or hadn't been run for. This method failed a later check on 3d metals on a host atom's site, though it would have passed without the cases in Ge. It missed 10 of 29 measured levels, and we allowed at most a fifth. With each missed one put at a band edge, it was off by 22% of the gap on average, and a guess of mid-gap by 22%. That leaves out 16 more, which it hadn't settled or hadn't been run for. Of the 14 in hosts other than Ge it missed 1, and was off by 9%, against that guess's 22%. Any check of this hybrid's levels against measurement, here or in the notes, used r²SCAN's step from the supercell's highest filled level to the valence-band top. None was repeated with the hybrid's own step, which is used here. That step is calculated in our DFT code, and is taken to be the same in VASP."}, "notes": ["Only the nearest neighbours are listed, so longer bonds may be left out."], "caution": "Some of these results are doubtful; see the notes after them.", "values": {"host_band_gap_eV": 0.77, "stable_charges": [0, -1], "further_charges_may_be_stable": true, "transition_levels": [{"charges": "0/-1", "above_valence_band_eV": null, "below_conduction_band_eV": null}]}, "structure": {"origin_choice": 2, "cell": {"a": 5.673}, "sites": [["Ge", "8a", 0.125, 0.125, 0.125]], "relaxed_in": "r²SCAN", "starting_structure": "a measured one from the Crystallography Open Database"}, "ground_state": {"method": "r²SCAN", "program": "our DFT code", "energy_above_hull_meV_per_atom": 0, "magnetic_order": "none"}, "notes_on_the_results": {"notes": ["Charges from 0 to −4 were calculated, in a supercell of 54 atoms whose images lie 12.0 Å apart. There, at one mean-value k-point, away from Γ, VASP relaxed 26 defect structures with PBEsol, and then, with r²SCAN, the best at each charge that the defect held. A relaxation stops, often at its first step in the second functional, once it is predicted to gain under 4 meV more in the first or 8 meV in the second, and that gain is counted. One that runs out of steps may have up to 50 meV left. The size correction (after Kumagai and Oba) uses a static permittivity of 17.5. Across a direct gap of only 0.37 eV that permittivity may be too large, and so the correction too small.", "VASP then relaxed the perfect cell and five of the defect's structures in HSE06, on the same lattice. The perfect cell's atoms hardly moved. The valence-band top is the perfect cell's highest level, moved by HSE06's own step from its k-point to the true top, and the gap of 0.8 eV is HSE06's by our DFT code. The step from the perfect cell's highest filled level to the valence-band top is 0.30 eV, by two HSE06 runs in our DFT code on r²SCAN's structures: the perfect supercell at its one k-point, and the crystal's own cell on a k-mesh. Having only one k-point shifts that level, usually downwards through the exact exchange, and counting the step from it cancels that error.", "A carrier is widely spread in the hybrid. In so small a cell its exchange with itself and the size correction then make its level too deep, so that isn't settled. In our tests such acceptors came out 0.15 to 0.35 eV deeper than measured.", "With r²SCAN, VASP also relaxed the states that are stable or nearly so in a larger supercell, of 128 atoms whose images lie 16.0 Å apart, and corrected them likewise. That changed their energies by +0.08 eV at 0, +0.12 eV at −1 and +0.12 eV at −2. HSE06 wasn't run in that cell, and its energies at those charges are given the same changes.", "As the Fermi level rises through the gap, the defect's charge goes from 0 to −1. (0/−1) isn't settled, and came out 0.29 eV above the valence-band top and 0.48 eV below the conduction-band bottom. No positive state was found to be stable in the gap.", "Counting from the valence-band top, the study from r²SCAN's energies, in the same gap, has (0/−1) at 0.23 eV; (−1/−2) at 0.67 eV.", "At a charge of −1, with three unpaired electrons and 87% of the atoms' spin on one Fe, it has 4 Ge at 2.40 Å, where Ge had 4 Ge at 2.46 Å. At a charge of 0, with four unpaired electrons and 91% of the atoms' spin on one Fe, it has 4 Ge at 2.41 to 2.45 Å, where Ge had 4 Ge at 2.46 Å.", "The defect's own relaxation in HSE06 gained 0.05 eV at 0, 0.08 eV at −1, 0.06 eV at −2, 0.04 eV at −3 and 0.02 eV at −4. At a charge of 0 a carrier has a wide orbital, which in so small a cell gains up to 0.11 eV too much by exchange with itself, so it may be bound that much less.", "The following capture's numbers are only for information, and aren't settled, since its level isn't. At a charge of 0 the defect can capture an electron from the conduction-band bottom, which frees 0.48 eV. The atoms then move, by 1.2 amu^½ Å in mass-weighted distance, and give 0.04 eV to phonons, so the emission peaks at 0.44 eV. They relax too little within the cell for the phonons' energy to be told from noise, but by a classical estimate the band is 0.10 eV wide at half its height at 300 K. As it came, that energy is 33 meV, for a Huang–Rhys factor of 1.1, which is only for information. The two states' parabolas cross 1.3 eV up, which is the classical barrier to capture without light. Any error in HSE06's gap passes into these energies.", "Where Fe has a partly filled d or f shell, its levels are less sure, since its starting structures and spins come from semilocal functionals, and a hybrid too can misplace such a shell. No run was made at a positive charge, since the search stops where PBEsol shows no level of the defect's own for more holes, so such a state isn't ruled out.", "In r²SCAN another spin lay about as low at a charge of 0, −1 and −2. The hybrid may not have been run with that spin, so such a charge may be more stable than it seems here.", "The functionals r²SCAN and HSE06 agree that this defect can turn negative (an acceptor level), but not on its charges: in r²SCAN it is stable at a charge of 0, −1 and −2; in HSE06 at 0 and −1. A level counts here however deep it is, and needn't dope the crystal. Further charges may be stable in each. No level has a value in two of them. These results aren't independent: the hybrid starts from r²SCAN's structures and spins and tries no other charge, and r²SCAN takes HSE06's band edges. The defect wasn't calculated in DD-RSH-CAM.", "The remaining notes are on the crystal's structure and ground state.", "In r²SCAN, a gap as narrow as this crystal's is often half the real one, or less."]}, "run_times": {"this_property": ["Our DFT code, r²SCAN single point (2 atoms, 6×6×6 k-mesh): 4 s on 4 vCPUs (Intel Xeon).", "Our DFT code, HSE06 single point with band energies (2 atoms, 7×7×7 k-mesh, bands at 3 k-points): 10 s on 16 vCPUs (AMD EPYC).", "Our DFT code, r²SCAN single point with band energies (2 atoms, 7×7×7 k-mesh, bands at 4 k-points): 5 s on 4 vCPUs (Intel Xeon).", "Our DFT code, r²SCAN DFPT Γ-point phonons, permittivity and Born charges with their ground state (2 atoms, 9×9×9 k-mesh, further k-points of its own for the field's response): 20 s on 4 vCPUs (Intel Xeon).", "pydefect, finite-size charge corrections, 38 runs: 2 to 4 s each on 4 vCPUs (AMD EPYC), summing to 88 s.", "Our DFT code, HSE06 single point of the perfect supercell for the step to the valence-band top (54 atoms, 1 k-point): 16 s on 16 vCPUs (Intel Xeon).", "Our DFT code, HSE06 single point with band edges for the step to the valence-band top (2 atoms, 576 k-points): 7 s on 16 vCPUs (Intel Xeon).", "Its runs, timed or not, include those on the perfect crystal, and the semilocal search for the defect's structures."]}}